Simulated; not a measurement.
{"formula": "Ho3Al2", "space_group": "P4_2/mnm", "property": "phonon-limited electrical resistivity", "method": {"name": "An attempt at harmonic phonons and their coupling to the electrons by linear response in r²SCAN, without spin–orbit coupling, and then at the Boltzmann equation, whose result our own script scales to the converged plasma energy", "program": "our DFT code", "known_error": "In our tests it gave 0.35 to 1.6 times the measured resistivities of 37 compounds, and typically 0.85 times, but no crystal in those tests has 4f moments."}, "notes": ["Our DFT code relaxed the crystal again in r²SCAN, where its volume is the same. Linear response gave its harmonic phonons and their coupling to the electrons, on a mesh that stands for a supercell 11 Å wide. The electrons' smearing of 0.4 eV, with which the phonons were calculated, can hide a weak charge-density wave. For the sums over the Fermi surface, the phonons and their coupling were interpolated onto a much denser mesh.", "The 4f moments of Ho, which would scatter the carriers too, are left out.", "The remaining notes are on the crystal's structure and ground state.", "Ho is calculated as trivalent, with its 4f electrons held in the core, so their moment and levels are left out. Its PAW file is pslibrary's, regenerated with an added f projector that was set by agreement with VASP."], "caution": "Some of these results are doubtful; see the notes after them.", "values": {"resistivity_300K_microohm_cm": null}, "structure": {"cell": {"a": 8.17, "c": 7.557}, "sites": [["Ho", "4d", 0, 0.5, 0.25], ["Ho", "4f", 0.1511, 0.1511, 0], ["Ho", "4g", 0.2979, 0.7021, 0], ["Al", "8j", 0.3815, 0.3815, 0.1958]], "relaxed_in": "r²SCAN", "starting_structure": "a calculated one from the Materials Project"}, "ground_state": {"method": "r²SCAN", "program": "our DFT code", "energy_above_hull_meV_per_atom": 14, "magnetic_order_without_4f_moments": "antiferromagnetic"}, "notes_on_the_results": {"notes": ["No value is given. The ground state has moments, which a run in PBEsol didn't keep, and this calculation is of the crystal without them.", "It is a semimetal or a poor metal, with a plasma energy of 1.5 eV in r²SCAN, whose few carriers depend too much on the functional and the mesh. The run's numbers follow all the same. They may be far off.", "By the Boltzmann equation, phonons give a perfect crystal 219 μΩ cm at 300 K, as the inverse of its mean conductivity. It is 257 in the plane of a and b, and 168 along c.", "Carriers, in r²SCAN: a plasma energy of 1.46 eV, 0.60 states per eV per atom at the Fermi level, and a root mean square speed of 0.19 × 10⁶ m/s. The plasma energy is a root mean square over directions. It is 1.33 in the plane of a and b, and 1.69 along c. The density of states is averaged over much less than 0.1 eV, and a mean over that range differs from it.", "Scattering: λ = 0.40, and λ_tr = 0.42 with each collision counted by how much it turns the current. Half of λ_tr comes from phonons under 8.7 meV. The lifetime, by Drude's formula, is 10.5 fs.", "In μΩ cm, the resistivity is 1207 λ_tr over the square of the plasma energy in eV, times 0.98 for how fully 300 K excites the phonons, and times 0.95 for the rest: the current favours the states that scatter least, and the bands change within kT of the Fermi level. With only the temperature and the phonons' excitation changed, as in Ziman's formula, it rises by 0.348% per K at 300 K, and falls to 44.6 μΩ cm at 77 K, where that formula errs high. Half of the resistivity at 77 K comes from phonons under 8.2 meV.", "The mean free path, weighted by the current, is 2.32 nm. That is so short that a real crystal's resistivity would begin to saturate, below this value. A square wire 8 nm wide along c, the best of three directions at right angles, would have 198 μΩ cm, if its walls scatter every electron diffusely. Wires in other directions may differ: in our two tests on cubic metals, they gave up to 7% more in NiAl, and about twice as much in ReO₃.", "By Drude's formula, the resistivity is scaled from the plasma energy on the Fermi surface's mesh to the converged one. The mean free path isn't scaled, and its change with the mesh isn't given. With an eighth of the points on the mesh for the Fermi surface, the resistivity comes out 3% lower, and changes by up to 3% along single directions, and the wire's differs by 1%. The density of states on the mesh for the Fermi surface is 4% above the converged one, so λ is probably about as much too high. The figure that is given for the states at the Fermi level is the converged one, and not the mesh's. The phonons' own mesh wasn't refined. At q = (0, 0, 0.5), q = (0.5, 0, 0), q = (0.5, 0, 0.5) and q = (0.5, 0.5, 0) in the reciprocal axes of the cell that is given, where a distortion would double the primitive cell, the phonons are merely interpolated, so an instability there could be missed.", "The remaining notes are on the crystal's structure and ground state.", "Only some starts reach its moments, and DFT often gives such a metal moments that the real one lacks, so this one's may not be real. In the real crystal, ordered 4f spins can induce such weak moments, and set their order."]}, "run_times": {"this_property": ["Our DFT code, r²SCAN single point (20 atoms, 3×3×3 k-mesh): 14 s on 4 vCPUs (Intel Xeon).", "Our DFT code, r²SCAN single point (20 atoms, 180 k-points): 27 s on 16 vCPUs (Intel Xeon).", "Our DFT code, r²SCAN relaxation (20 atoms, 5×5×5 k-mesh, 4 steps): 14 s on 16 vCPUs (Intel Xeon).", "Our DFT code, r²SCAN DFPT electron–phonon coupling with its ground state, Boltzmann resistivity and Eliashberg equations (20 atoms, 54 k-points, 2-point q-mesh, 1,024-point fine k- and q-mesh): 4.0 h on 60 vCPUs (Intel Xeon).", "Together these used 241 vCPU-hours."]}}